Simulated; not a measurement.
{"formula": "Ga2Te2Se", "space_group": "Cc", "property": "Seebeck coefficient against doping and temperature", "of": {"carriers": "holes"}, "method": {"name": "Boltzmann equation at a constant relaxation time, on r²SCAN's bands with spin–orbit coupling and without rVV10", "program": "The DFT code and BoltzTraP2 26.3.1", "known_error": "In our only tests with gaps over 1 eV in r²SCAN, on three oxides and TiCoSb, whose gaps reach 2.2 eV, it fell short of all 14 measured coefficients, typically by a third."}, "notes": ["Each mass is that of one parabolic band with as many holes and the same conductivity or Seebeck coefficient.", "The values without an axis are for grains of all orientations side by side. In so low a symmetry the axes are the conductivity's principal ones, which are found anew at each doping and temperature.", "While one sign of carrier conducts, the coefficient depends on how the relaxation time changes with energy, and not on its length. The second set of values has scattering in proportion to the density of states, which in doped crystals missed measurements by more, nearly always falling short, and sometimes had the wrong sign.", "Doping only moves the Fermi level in the static crystal's bands, which is crude at 10²¹ per cm³. Phonon drag and polarons are left out, and whether the crystal can be so doped or so heated isn't calculated.", "The remaining notes are on the crystal's structure and ground state.", "The gap in r²SCAN+rVV10 is typically 20 to 30% too narrow, by our tests.", "With spin–orbit coupling a gap in r²SCAN+rVV10 is usually too narrow, so it needn't be nearer the real one than the gap without."], "values": {"net_doping_per_cm3": [1e+18, 1e+19, 1e+20, 1e+21], "seebeck_coefficient_microvolt_per_K": {"300 K": [414, 230, 104, 39], "600 K": [553, 358, 190, 74], "900 K": [631, 436, 251, 103]}, "seebeck_coefficient_with_scattering_by_density_of_states_microvolt_per_K": {"300 K": [330, 145, 37, 9], "600 K": [448, 254, 96, 18], "900 K": [523, 328, 150, 32]}, "seebeck_coefficient_by_axis_microvolt_per_K": {"best conducting": {"300 K": [405, 219, 90, 38], "600 K": [535, 341, 175, 71], "900 K": [616, 421, 239, 98]}, "second": {"300 K": [402, 220, 122, 40], "600 K": [582, 386, 206, 75], "900 K": [647, 452, 261, 103]}, "third": {"300 K": [452, 265, 106, 40], "600 K": [552, 359, 196, 78], "900 K": [634, 442, 258, 109]}}, "conductivity_over_relaxation_time_1e18_per_ohm_m_s": {"300 K": [0.048, 0.45, 3.3, 25], "600 K": [0.035, 0.34, 3.1, 23], "900 K": [0.029, 0.29, 2.7, 21]}, "conductivity_over_relaxation_time_by_axis_1e18_per_ohm_m_s": {"best conducting": {"300 K": [0.075, 0.69, 4.6, 29], "600 K": [0.049, 0.48, 4.0, 27], "900 K": [0.038, 0.37, 3.4, 24]}, "second": {"300 K": [0.036, 0.33, 3.1, 26], "600 K": [0.031, 0.31, 3.0, 25], "900 K": [0.028, 0.28, 2.8, 23]}, "third": {"300 K": [0.032, 0.31, 2.3, 19], "600 K": [0.025, 0.25, 2.2, 18], "900 K": [0.021, 0.21, 2.0, 16]}}, "undoped_seebeck_coefficient_microvolt_per_K": {"600 K": -410, "900 K": -278}, "undoped_seebeck_coefficient_with_scattering_by_density_of_states_microvolt_per_K": {"600 K": -490, "900 K": -227}, "undoped_seebeck_coefficient_by_axis_microvolt_per_K": {"best conducting": {"600 K": -791, "900 K": -569}, "second": {"600 K": -386, "900 K": -263}, "third": {"600 K": 280, "900 K": 217}}, "undoped_conductivity_over_relaxation_time_1e18_per_ohm_m_s": {"600 K": 1.2e-05, "900 K": 0.0018}, "undoped_conductivity_over_relaxation_time_by_axis_1e18_per_ohm_m_s": {"best conducting": {"600 K": 1.4e-05, "900 K": 0.0021}, "second": {"600 K": 1.4e-05, "900 K": 0.002}, "third": {"600 K": 7.3e-06, "900 K": 0.0012}}, "undoped_carriers_of_each_sign_per_cm3": {"600 K": 120000000000000.0, "900 K": 2.3e+16}, "fermi_level_below_the_valence_band_top_eV": {"300 K": [-0.06, 0.01, 0.11, 0.33], "600 K": [-0.19, -0.07, 0.07, 0.32], "900 K": [-0.36, -0.18, 0.02, 0.29]}, "conductivity_mass_in_electron_masses": {"300 K": [0.59, 0.63, 0.85, 1.1], "600 K": [0.8, 0.82, 0.92, 1.2], "900 K": [0.97, 0.97, 1.0, 1.3]}, "seebeck_mass_in_electron_masses": {"300 K": [0.54, 0.57, 0.81, 1.3], "600 K": [0.79, 0.81, 0.95, 1.3], "900 K": [0.98, 0.99, 1.1, 1.2]}, "highest_power_factor_over_relaxation_time_1e10_W_per_m_K2_s": {"300 K": 4.6, "600 K": 14, "900 K": 24}, "doping_at_that_power_factor_per_cm3": {"300 K": 4e+20, "600 K": 5e+20, "900 K": 5e+20}, "seebeck_coefficient_at_that_power_factor_microvolt_per_K": {"300 K": 63, "600 K": 107, "900 K": 138}, "with_a_coefficient_of_at_least_100_microvolt_per_K": {"highest_power_factor_over_relaxation_time_1e10_W_per_m_K2_s": {"300 K": 3.6}, "doping_at_that_power_factor_per_cm3": {"300 K": 1e+20}, "seebeck_coefficient_at_that_power_factor_microvolt_per_K": {"300 K": 101}}, "gap_of_these_bands_eV": 1.31}, "structure": {"cell": {"a": 12.297, "b": 7.06, "c": 7.907, "beta": 120.76}, "sites": [["Ga", "4a", 0, 0.057, 0], ["Ga", "4a", 0.1551, 0.3948, 0.4973], ["Te", "4a", 0.0133, 0.4159, 0.1093], ["Te", "4a", 0.3562, 0.3877, 0.1137], ["Se", "4a", 0.1992, 0.0888, 0.6331]], "relaxed_in": "r²SCAN+rVV10", "starting_structure": "a calculated one from the Open Quantum Materials Database"}, "ground_state": {"method": "r²SCAN+rVV10", "program": "dft", "energy_above_hull_meV_per_atom": 15, "magnetic_order": "none"}, "notes_on_the_results": {"notes": ["The bands have a gap of 1.31 eV, against a gap of 1.49 eV without spin–orbit coupling.", "Within 0.3 eV of their top, the valence bands have maxima at Γ (one valley) and at Γ (one valley, 0.16 eV lower).", "The sums count the calculated bands' states within 1.2 eV of the band edges, with BoltzTraP2's limit on the Fermi function's argument (fd._FD_XMAX) set to 60. For the second set, our script finds the mean squared velocity at each energy in bins of 0.005 meV, on up to eight randomly shifted k-meshes.", "BoltzTraP2 interpolated the bands from 365 k-points that symmetry leaves distinct, and misses further points near the edges by about 2 meV. As a check, the sums were repeated with those further points in the interpolation, with other random shifts. That changes the given tables of Seebeck coefficients and conductivities by 1% or less, with a coefficient's size taken as at least 86 μV/K and at most 500.", "The undoped values hang on the gap, and the coefficient above all on the assumption that electrons and holes have the same relaxation time. At 600 and 900 K they hold only for a perfect crystal, since a real one's defects can outnumber so few carriers. At 300 K so few carriers cross the gap that they aren't given.", "The highest power factor is sought among the dopings of 10¹⁷ to 10²¹ per cm³ that give the coefficient the carriers' own sign, and leave the Fermi level within 0.5 eV of the gap. At 300 K its coefficient is under 100 μV/K in size, so the carriers' own conduction of heat would leave a poor thermoelectric."]}, "run_times": {"this_property": ["r²SCAN single point, 2 runs (10 atoms): 23 s (36 k-points) and 35 s (135 k-points) on 4 vCPUs (AMD EPYC).", "r²SCAN single point with band energies (10 atoms, 36 k-points, bands at 75 k-points): 13 s on 16 vCPUs (AMD EPYC).", "r²SCAN single point with band energies, 2 runs (10 atoms, 36 k-points): 17 s (bands at 15 k-points) and 18 s (bands at 22 k-points) on 4 vCPUs (AMD EPYC).", "r²SCAN+SOC single point with band energies, 4 runs (10 atoms, 36 k-points): from 17 s (bands at 40 k-points) to 99 s (bands at 170 k-points) on 16 vCPUs, summing to 3.8 min.", "BoltzTraP2, band interpolation and Boltzmann transport, 2 runs (10 atoms, 18 bands): 54 s (397 irreducible k-points) and 57 s (365 irreducible k-points) on 4 vCPUs (AMD EPYC).", "BoltzTraP2, band interpolation and search for valleys (10 atoms, 18 bands, 365 irreducible k-points): 23 s on 4 vCPUs (AMD EPYC).", "Together these used 79 vCPU-minutes."]}}